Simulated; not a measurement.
{"formula": "GaAs", "space_group": "F-43m", "property": "point defect", "of": {"defect": "Ni on Ga's site"}, "method": {"name": "DD-RSH-CAM supercell at one k-point, with the atoms relaxed from where r²SCAN left them after a search in PBEsol, and corrected for its size, with r²SCAN's changes of energy in a larger supercell of 128 atoms", "program": "VASP 6.6.1, with our DFT code for the band gap and the permittivities, and pydefect 0.10.1 for the correction", "known_error": "Only four levels of V to Ni in semiconductors were checked, which were 0.5 eV from measured ones on average and up to 1.2; those tests had no larger supercell and no relaxation in the hybrid. This method failed a later check on 3d metals on a host atom's site, though it would have passed without the cases in Ge. It missed 4 of 13 measured levels, and we allowed at most a fifth. With each missed one put at a band edge, it was off by 27% of the gap on average, and a guess of mid-gap by 28%. That leaves out 32 more, which it hadn't settled or hadn't been run for. Of the 8 in hosts other than Ge it missed 1, and was off by 19%, against that guess's 23%."}, "notes": ["VASP then relaxed the perfect cell and five of the defect's structures in DD-RSH-CAM, on the same lattice. The perfect cell's atoms hardly moved. The valence-band top is the perfect cell's highest level, moved by r²SCAN's step from its k-point to the true top, and the gap of 1.5 eV is DD-RSH-CAM's by our DFT code. DD-RSH-CAM's share of exact exchange falls from 100% at short range to 9% at long range, which is the inverse of the crystal's electronic permittivity, and is half way between at 0.4 Å.", "Where Ni has a partly filled d or f shell, its levels are less sure, since its starting structures and spins come from semilocal functionals, and a hybrid too can misplace such a shell.", "Only the nearest neighbours are listed, so longer bonds may be left out."], "caution": "Some of these results are doubtful; see the notes after them.", "structure": {"cell": {"a": 5.666}, "sites": [["Ga", "4a", 0, 0, 0], ["As", "4c", 0.25, 0.25, 0.25]], "relaxed_in": "r²SCAN", "starting_structure": "a measured one from the Crystallography Open Database"}, "values": {"host_band_gap_eV": 1.53, "stable_charges": [0, -1], "further_charges_may_be_stable": true, "transition_levels": [{"charges": "0/-1", "above_valence_band_eV": null, "below_conduction_band_eV": null}]}, "ground_state": {"method": "r²SCAN", "program": "our DFT code", "energy_above_hull_meV_per_atom": 0, "magnetic_order": "none"}, "notes_on_the_results": {"notes": ["Charges from +1 to −3 were calculated, in a supercell of 54 atoms whose images lie 12.0 Å apart. There, at one mean-value k-point, away from Γ, VASP relaxed 22 defect structures with PBEsol, and then, with r²SCAN, the best at each charge that the defect held. A relaxation stops, often at its first step in the second functional, once it is predicted to gain under 4 meV more in the first or 8 meV in the second, and that gain is counted. One that runs out of steps may have up to 50 meV left. The size correction (after Kumagai and Oba) uses a static permittivity of 13.6.", "With r²SCAN, VASP also relaxed the states that are stable or nearly so in a larger supercell, of 128 atoms whose images lie 16.0 Å apart, and corrected them likewise. That changed their energies by −0.06 eV at +1, −0.08 eV at 0, +0.03 eV at −1 and +0.06 eV at −2. DD-RSH-CAM wasn't run in that cell, and its energies at those charges are given the same changes. A still larger cell might move a level by up to as much again, either way.", "As the Fermi level rises through the gap, the defect's charge goes from 0 to −1. (0/−1) isn't settled: at a charge of 0, a further hole may well be held like the one before it, but this method can't show by how much. It isn't known whether the defect can turn positive.", "Counting from the valence-band top, the study from r²SCAN's energies, in HSE06's gap of 1.4 eV, has (0/−1) at 0.38 eV; (−1/−2) at 1.22 eV. That puts (0/−1) 0.97 eV and (−1/−2) 0.13 eV below HSE06's conduction-band bottom.", "At a charge of −1, with two unpaired electrons and 96% of the atoms' spin on one Ni, it has 4 As at 2.44 Å, where Ga had 4 As at 2.45 Å.", "In DD-RSH-CAM some of the charge is in a band at a charge of +1 and 0, so those are left out.", "The defect's own relaxation in DD-RSH-CAM gained 0.23 eV at −1, 0.14 eV at −2 and 0.01 eV at −3.", "These further numbers aren't settled. States at a charge of +1 and 0 aren't counted, since some of the charge is in a band. If they are counted, then by DD-RSH-CAM's own states, at +1, 0, −1, −2 and −3, (+1/0) lies 0.04 eV above the valence-band top, and (0/−1) lies 0.31 eV above the valence-band top. The energy of so spread a hole depends on the cell. At its one k-point, the perfect crystal's highest filled level lies 0.14 eV below the valence-band top, and the hole gains up to 0.15 eV by exchange with itself.", "In r²SCAN another spin lay about as low at a charge of 0. The hybrid may not have been run with that spin, so such a charge may be more stable than it seems here.", "The functionals r²SCAN, HSE06 and DD-RSH-CAM agree that this defect can turn negative (an acceptor level), but not on its charges: in r²SCAN it is stable at a charge of 0, −1 and −2; in HSE06 and DD-RSH-CAM at 0 and −1. A level counts here however deep it is, and needn't dope the crystal. Further charges may be stable in DD-RSH-CAM. No level has a value in two of them. These results aren't independent: each hybrid starts from r²SCAN's structures and spins and tries no other charge, and r²SCAN takes HSE06's band edges.", "Across a series of dopants on Ga's site in this crystal, r²SCAN, HSE06 and DD-RSH-CAM mostly agree on the trend of the levels that all three give as values. Among 19 dopants, 142 pairs of those levels have the same charges and lie at least 5% of the gap apart in some functional, and all three put 128 of these pairs in the same order. That leaves out any level that one of them doesn't settle, on which they may agree less. On whether a dopant can turn positive, negative, both or neither anywhere in the gap, they agree for 26 of the 29 whose stable charges all three give.", "The remaining notes are on the crystal's structure and ground state.", "At its size, the gap in r²SCAN is typically 20 to 40% too narrow, by our tests, and can be under half the real one."]}, "run_times": {"this_property": ["Our DFT code, r²SCAN DFPT permittivity and Born charges with their ground state (2 atoms, 8×8×8 k-mesh, further k-points of its own for the field's response): 8 s on 4 vCPUs (Intel Xeon).", "Our DFT code, RPA@r²SCAN dielectric matrix at one q-point with its ground state (2 atoms, 2×2×2 k-mesh, 408 empty bands, 150 eV screening cutoff): 3 s on 4 vCPUs (Intel Xeon).", "Our DFT code, DD-RSH-CAM single point (2 atoms, 7×7×7 k-mesh): 7 s on 16 vCPUs (Intel Xeon).", "Our DFT code, DD-RSH-CAM's screened stand-in single point with band energies (2 atoms, 7×7×7 k-mesh, bands at 1 k-point): 9 s on 16 vCPUs (Intel Xeon).", "Our DFT code, r²SCAN single point (2 atoms, 6×6×6 k-mesh): 3 s on 4 vCPUs (AMD EPYC).", "Our DFT code, HSE06 single point with band energies (2 atoms, 7×7×7 k-mesh, bands at 1 k-point): 8 s on 16 vCPUs (AMD EPYC).", "Our DFT code, r²SCAN single point with band energies (2 atoms, 7×7×7 k-mesh, bands at 4 k-points): 4 s on 4 vCPUs (AMD EPYC).", "Our DFT code, r²SCAN DFPT Γ-point phonons, permittivity and Born charges with their ground state (2 atoms, 8×8×8 k-mesh, further k-points of its own for the field's response): 16 s on 4 vCPUs (Intel Xeon).", "pydefect, finite-size charge corrections, 31 runs: 1 to 3 s each on 4 vCPUs (AMD EPYC), summing to 62 s.", "Its runs, timed or not, include those on the perfect crystal, and the semilocal search for the defect's structures."]}}